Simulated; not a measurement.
{"subject": "Segregation of Mg to the coincidence interface of Rh(111) with N-terminated TiN(111)", "series": ["Guests at the coincidence interface of Rh(111) with N-terminated TiN(111), in which the guest changes", "Mg at the interfaces of Rh (fcc), in which the other material or the faces that meet changes"], "method": "Plane-wave PAW r²SCAN, at a cutoff of 510 eV, with no spin–orbit coupling, zero-point energy or entropy. The periodic cell has 187 sites and one guest for every 1.00 nm² of the interface, 10.7 Å from its images. Its size is fixed, and its second interface, whose atoms are held, is 12.7 Å away across the Rh. The learned potential PET-MAD proposed forms at the interface from 27 starts. r²SCAN relaxed 7 of those forms, mostly the likeliest to be lowest. The perfect crystal, in a cell of 108 sites, was searched likewise. The starts had the guest both on sites and in holes, and an atom that it replaces goes to the perfect crystal. A guest beside a vacancy wasn't tried, and a large one may lie lower there. Nor was it tried on the sites of the TiN or inside that, where it may lie lower. Relaxations ran to 0.015 eV/Å, looser than the program's default, on 4 k-points with a Gaussian smearing of 0.25 eV. Each energy is a single point on 25 k-points, at a smearing of 0.15 eV, with a search for lower electronic states, extrapolated to no smearing. In those the program solves a few k-points and interpolates to the rest, which isn't its default, and the search's trials take a coarser mesh. The other cells' meshes are about as dense. The other methods are such single points on r²SCAN's lowest structures, scaled to their own volume of Rh: PBEsol (480 eV, lengths × 0.9943) and RPBE (480 eV, lengths × 1.0142). Neighbours are an element's atoms up to 1.25 times as far as its nearest. A segregation energy is a form's energy less that of the guest's lowest form in the perfect crystal, so a negative one means that the interface binds it. Whether the guest would dissolve or precipitate isn't tested.", "known_errors": "In our tests on 6 cases at interfaces, twice the area moved the lowest segregation energy by 0.04 eV on average (8% of the mean size, and at most 0.11 eV), and the change in the work of separation by 0.07 eV on average (8% of the mean size, and at most 0.18 eV). Harder searches on other potentials found a form over 0.05 eV lower, in the bulk or at the interface, in none of 20 random cases, and on the faces in 4 of 20. None of those tests had a compound wire or SiO2. ", "lab_check": "Too few measurements could be compared to pass or fail our segregation energies at interfaces. Against the only one, a loosely measured enthalpy at Al's interface with Al₂O₃, r²SCAN bound the guest too weakly, by 57% of the measured size.", "clean_interface": {"method": "r²SCAN", "surface_cells_of_wire_and_partner": [16, 13], "angle_between_their_shortest_lattice_vectors_deg": 13.9, "wire_strain_percent": 0, "partner_principal_strains_percent": [-0.4, -0.4], "wire_thickness_A": 12.7, "partner_thickness_A": 8.9, "wire_atoms_in_a_full_layer": 16, "wire_atoms_added_at_the_interface": 0, "wires_outer_layers": [{"atoms": 16, "spacing_from_the_partners_first_layer_A": 1.83}], "pairs_across_the_interface": {"Rh-N": {"shortest_A": 1.98, "within_2.56_A": {"pairs_per_nm2": 19.0, "mean_A": 2.12}}, "Rh-Ti": {"shortest_A": 2.86, "within_3.62_A": {"pairs_per_nm2": 33.0, "mean_A": 3.22}}}, "work_of_separation_J_m2": 2.13, "work_of_parting_one_layer_within_the_wire_J_m2": 4.41, "found_by": "learned potentials' searches over translations and the number of the wire's atoms, with the lowest forms relaxed in r²SCAN. The orientation and termination were chosen, and the interface was kept sharp."}, "in_the_perfect_crystal": [{"form": "in place of Rh", "r²SCAN": {"site_without_the_guest": {"neighbours": "12 Rh at a mean 2.69 Å", "Voronoi_volume_A3": 13.7}, "guest_to_neighbours_A": {"Rh": [2.7, 2.7, 2.7, 2.7, 2.7, 2.7, 2.7, 2.7, 2.7, 2.7, 2.7, 2.7]}, "guest_Voronoi_volume_A3": 14.0, "largest_move_of_the_host_A": 0.02, "guest_Bader_charge_e": 1.62}}], "at_the_interface": [{"form": "in place of Rh, 0.9 Å from the plane", "such_places_per_nm2": 3.0, "r²SCAN": {"site_without_the_guest": {"neighbours": "1 N at a mean 2.14 Å and 9 Rh at a mean 2.68 Å", "Voronoi_volume_A3": 13.0}, "guest_off_that_site_A": 0.4, "guest_to_neighbours_A": {"N": [2.14, 2.36, 2.37], "Rh": [2.62, 2.67, 2.68, 2.7, 2.8, 2.82, 2.87, 2.88, 2.91]}, "guest_Voronoi_volume_A3": 12.8, "largest_move_of_the_host_A": 0.22, "guest_Bader_charge_e": 1.67, "segregation_energy_eV": -1.13}}, {"form": "in place of Rh, 0.9 Å from the plane (the tightest site)", "such_places_per_nm2": 3.0, "r²SCAN": {"site_without_the_guest": {"neighbours": "2 N at a mean 2.25 Å, 9 Rh at a mean 2.70 Å and 1 Ti at a mean 2.87 Å", "Voronoi_volume_A3": 12.8}, "guest_to_neighbours_A": {"N": [2.16, 2.19], "Rh": [2.56, 2.58, 2.72, 2.74, 2.77, 2.82, 2.83, 2.85, 2.86], "Ti": [2.87, 3.44, 3.46]}, "guest_Voronoi_volume_A3": 12.9, "largest_move_of_the_host_A": 0.1, "guest_Bader_charge_e": 1.65, "segregation_energy_eV": -0.94}}, {"form": "in place of Rh, 0.9 Å from the plane", "such_places_per_nm2": 3.0, "r²SCAN": {"site_without_the_guest": {"neighbours": "1 N at a mean 2.13 Å, 9 Rh at a mean 2.69 Å and 1 Ti at a mean 2.86 Å", "Voronoi_volume_A3": 12.9}, "guest_to_neighbours_A": {"N": [2.14, 2.35, 2.43], "Rh": [2.6, 2.66, 2.66, 2.74, 2.78, 2.83, 2.85, 2.86, 2.86], "Ti": [2.75]}, "guest_Voronoi_volume_A3": 12.7, "largest_move_of_the_host_A": 0.14, "guest_Bader_charge_e": 1.66, "segregation_energy_eV": -0.94}}, {"form": "in place of Rh, 0.9 Å from the plane", "such_places_per_nm2": 3.0, "r²SCAN": {"site_without_the_guest": {"neighbours": "1 N at a mean 2.00 Å and 9 Rh at a mean 2.69 Å", "Voronoi_volume_A3": 13.1}, "guest_to_neighbours_A": {"N": [2.04], "Rh": [2.64, 2.69, 2.71, 2.74, 2.74, 2.74, 2.76, 2.77, 2.79]}, "guest_Voronoi_volume_A3": 13.4, "largest_move_of_the_host_A": 0.13, "guest_Bader_charge_e": 1.64, "segregation_energy_eV": -0.36}}, {"form": "in place of Rh, 0.9 Å from the plane", "such_places_per_nm2": 3.0, "r²SCAN": {"site_without_the_guest": {"neighbours": "1 N at a mean 2.00 Å and 9 Rh at a mean 2.68 Å", "Voronoi_volume_A3": 13.0}, "guest_to_neighbours_A": {"N": [2.03], "Rh": [2.67, 2.68, 2.68, 2.72, 2.73, 2.75, 2.76, 2.77, 2.77]}, "guest_Voronoi_volume_A3": 13.4, "largest_move_of_the_host_A": 0.12, "guest_Bader_charge_e": 1.64, "segregation_energy_eV": -0.35}}, {"form": "in place of Rh, 3.1 Å from the plane", "such_places_per_nm2": 1.0, "r²SCAN": {"site_without_the_guest": {"neighbours": "12 Rh at a mean 2.68 Å", "Voronoi_volume_A3": 13.6}, "guest_to_neighbours_A": {"Rh": [2.67, 2.67, 2.67, 2.68, 2.68, 2.68, 2.71, 2.72, 2.72, 2.73, 2.73, 2.73]}, "guest_Voronoi_volume_A3": 13.9, "largest_move_of_the_host_A": 0.04, "guest_Bader_charge_e": 1.62, "segregation_energy_eV": -0.25}}, {"form": "in place of Rh, 3.1 Å from the plane (the roomiest site)", "such_places_per_nm2": 3.0, "r²SCAN": {"site_without_the_guest": {"neighbours": "12 Rh at a mean 2.69 Å", "Voronoi_volume_A3": 13.8}, "guest_to_neighbours_A": {"Rh": [2.64, 2.68, 2.69, 2.7, 2.7, 2.72, 2.72, 2.74, 2.74, 2.74, 2.74, 2.75]}, "guest_Voronoi_volume_A3": 14.1, "largest_move_of_the_host_A": 0.05, "guest_Bader_charge_e": 1.61, "segregation_energy_eV": -0.13}}], "lowest_form": {"segregation_energy_eV": {"r²SCAN": -1.13, "PBEsol": -1.19, "RPBE": -1.05}, "agreement": "The methods agree on the sign. In r²SCAN, PBEsol and RPBE the interface binds the guest. They span 0.14 eV, or 12% of the largest."}, "cohesion": {"method": "The cell is parted between its two materials by 13 Å of vacuum, with a dipole correction, and relaxed. The change in the work of separation is the guest's energy on the faces less that in its lowest form at the interface (Rice and Wang's measure), so a positive one strengthens it and a negative one embrittles it. This is ideal brittle parting, with no plasticity, and it matters only as far as the guest gathers there. r²SCAN relaxed 2 of the potential's forms on the faces. The two materials stay joined at the cell's second interface.", "lab_check": "This sort missed its lab check, of the sign of a guest's effect on adhesion. With the guest in the lowest form that counted on either face, r²SCAN (in some cases r²SCAN+rVV10) had the right sign in 12 of 13 cases where it lowers a measured adhesion, and in 6 of 11 where it raises one (3 of 11 before we found values on oxides' faces unsound, and stopped counting them). With the guest kept on the wire's face those were 9 of 13 and 9 of 11. Most of the measurements are loose, and a bare face can be far more reactive than a real one.", "doubts": ["Some of these results are doubtful; see the notes after them."], "with_the_guest_on_the_face_of_the_wire": {"form": "in place of Rh, 0.4 Å beyond the outermost plane of the face of Rh", "r²SCAN": {"site_without_the_guest": {"neighbours": "9 Rh at a mean 2.68 Å"}, "guest_off_that_site_A": 0.38, "guest_to_neighbours_A": {"Rh": [2.76, 2.76, 2.76, 2.76, 2.76, 2.76, 2.92, 2.93, 2.93]}, "largest_move_of_the_host_A": 0.05, "guest_Bader_charge_e": 1.55, "change_in_work_function_eV": -0.14, "segregation_energy_eV": -0.74}, "change_in_work_of_separation_eV_per_guest": {"r²SCAN": 0.39, "PBEsol": 0.29, "RPBE": 0.41}, "at_this_coverage": {"r²SCAN": {"J_m2": 0.06, "percent_of_the_clean_work": 2.9}}, "agreement": "The methods agree on the sign. In r²SCAN, PBEsol and RPBE it raises the work of this parting, which isn't the easiest. They span 0.12 eV, or 29% of the largest."}, "with_the_guest_on_the_face_of_the_other_material": {"form": "added, 1.2 Å beyond the outermost plane of the face of TiN", "r²SCAN": {"guest_to_neighbours_A": {"N": [2.04, 2.04, 2.04], "Ti": [2.8, 2.8, 2.81]}, "largest_move_of_the_host_A": 0.15, "guest_Bader_charge_e": 1.73, "change_in_work_function_eV": -2.15, "segregation_energy_eV": -1.76}, "change_in_work_of_separation_eV_per_guest": {"r²SCAN": -0.63, "PBEsol": -0.96, "RPBE": -0.2}, "at_this_coverage": {"r²SCAN": {"J_m2": -0.1, "percent_of_the_clean_work": -4.7}}, "agreement": "The methods agree on the sign. In r²SCAN, PBEsol and RPBE it lowers the work of separation of the interface. They span 0.76 eV, or 79% of the largest."}, "notes_on_the_results": {"doubts": ["In r²SCAN, on the faces, the cell without the guest is magnetic, which may be an artefact."]}}, "structure": {"about": "The lowest form at the interface, relaxed in r²SCAN, in Å, from the guest outwards. The interface is normal to z.", "cell": [[10.749, 0.0, 0.0], [-5.375, 9.309, 0.0], [-5.375, 3.103, 21.653]], "atoms": "Mg 0.00 0.00 0.00; N -1.46 0.41 1.52; N 1.43 1.15 1.48; N 0.64 -1.68 1.55; Rh 1.22 -2.29 -0.32; Rh 1.36 2.28 -0.30; Rh -2.67 0.12 -0.20; Rh 2.69 -0.03 -0.27; Rh -1.53 -2.33 -0.29; Rh -1.32 2.48 -0.27; Rh 1.28 0.79 -2.45; Rh -0.11 -1.50 -2.45; Rh -1.41 0.84 -2.41; Ti -0.22 1.66 2.50; Ti -1.00 -1.25 2.55; Ti 1.91 -0.49 2.52; N -2.24 -2.42 1.60; N -0.63 3.34 1.51; N 0.23 -0.03 3.85; Rh 2.60 -1.52 -2.48; N 3.54 -1.00 1.48; Rh -2.78 -1.49 -2.44; Rh -0.03 3.16 -2.45; Ti -3.10 0.87 2.54; Ti 1.08 -3.35 2.51; Ti 2.66 2.38 2.48; Rh 3.95 -2.26 -0.28; N -4.34 -0.29 1.52; Rh -0.08 -4.61 -0.32; N -3.54 2.56 1.63; Rh 4.04 2.31 -0.30; Rh -4.01 2.43 -0.30; Rh 1.25 -3.83 -2.48; Rh 3.98 0.80 -2.47; N -1.83 2.11 3.86; N -2.67 -0.75 3.87; Rh 2.64 3.12 -2.48; Rh -1.42 -3.83 -2.48; Rh -4.08 0.84 -2.45; Rh 1.25 -0.72 -4.65; Rh -2.74 3.17 -2.48; N 1.06 2.82 3.84; N -0.59 -2.90 3.89; Rh -0.09 1.60 -4.64; Rh -1.43 -0.71 -4.65; N 2.29 4.07 1.60; N 2.72 -3.87 1.60; N 2.31 -2.18 3.86; N 3.13 0.67 3.86; Ti -3.92 -1.97 2.55; Ti -2.29 3.76 2.51; Ti -1.84 -4.08 2.54; Ti 0.61 4.52 2.56; Rh 2.63 -4.54 -0.29; Ti -1.40 0.44 5.06; Rh 2.64 4.61 -0.29; Rh -5.34 0.04 -0.27; Ti 0.68 -1.69 5.07; Ti 1.47 1.16 5.05; Ti 3.95 -2.65 2.55; Ti 4.78 0.20 2.54; Rh -0.09 -3.05 -4.67; Rh 2.60 1.60 -4.67; Rh -2.78 1.60 -4.66; Rh 3.97 -3.82 -2.46; Rh 5.30 -1.50 -2.48; Ti -2.24 -2.41 5.08; Ti -0.59 3.29 5.06; Rh 2.60 -3.05 -4.66; Rh 3.94 -0.72 -4.65; Rh 1.25 3.93 -4.65; Rh -2.78 -3.04 -4.65; Rh -4.12 -0.72 -4.65; Rh -1.43 3.93 -4.66; N -4.74 1.38 3.89; Ti 3.56 -1.01 5.09; N -3.49 -3.61 3.88; N -1.00 4.98 3.87; N -0.99 -1.23 6.27; N -0.17 1.63 6.28; Ti -5.17 3.06 2.54; N 1.90 -0.51 6.28; N 5.61 -3.14 1.47; N 5.20 -1.47 3.87; Ti -3.47 2.56 5.07; Ti -4.32 -0.29 5.10; Rh -5.44 3.15 -2.48; Rh -0.11 0.05 -6.84; N -6.41 1.88 1.62; Ti 2.74 -3.87 5.07; N -3.90 4.26 3.89; Rh 6.61 -2.32 -0.27; N -3.05 0.91 6.28; Rh 5.36 -4.62 -0.23; N 1.08 -3.38 6.25; N 2.72 2.34 6.27; Rh 1.24 -2.27 -6.85; Rh 2.58 0.05 -6.86; Rh -4.11 3.93 -4.66; Rh 1.24 2.39 -6.85; Rh -5.47 1.60 -4.66; Rh -1.45 -2.27 -6.86; Rh -1.45 2.39 -6.85; Rh -2.80 0.06 -6.85; N -5.55 4.74 1.65; Ti 0.25 -0.05 7.60; N -2.23 3.77 6.27; N -3.90 -1.95 6.31; Rh 5.29 -3.05 -4.65; N 0.66 4.49 6.28; N 3.98 -2.66 6.31; Rh 6.65 -3.83 -2.46; Ti -2.62 -0.72 7.60; Ti -1.80 2.11 7.60; Ti -0.54 -2.90 7.61; Ti 1.09 2.81 7.60; Ti 5.62 -3.13 5.11; Rh 3.92 -2.27 -6.86; Ti 3.11 0.65 7.60; Rh -0.11 -4.59 -6.85; Rh 3.93 2.39 -6.85; Ti 2.35 -2.25 7.65; Rh -4.14 2.38 -6.84; Ti -6.40 1.86 5.07; N -6.80 3.54 3.89; N -5.13 3.06 6.24; Rh 5.27 0.06 -6.86; Rh 2.58 -4.59 -6.86; N -5.96 0.19 6.31; N 0.70 -1.72 8.54; N -1.38 0.43 8.67; N 1.50 1.15 8.67; Ti -5.54 4.74 5.07; Ti -0.94 4.93 7.60; Ti -4.75 1.40 7.65; N -2.17 -2.40 8.53; Rh -6.81 3.93 -4.66; Rh 1.22 0.85 -9.03; Rh -0.09 -1.48 -9.03; Rh -1.46 0.83 -9.03; N -0.57 3.29 8.67; N 3.52 -1.01 8.66; Ti -3.87 4.22 7.61; Rh 2.59 -1.49 -9.05; N -3.47 2.56 8.54; Rh -0.13 3.16 -9.03; Rh -2.80 -1.48 -9.05; Ti -5.53 -1.48 7.74; N -4.26 -0.24 8.66; Rh 5.27 -4.59 -6.85; Rh 6.61 -2.27 -6.86; Rh 3.89 0.85 -9.05; Rh 2.54 3.20 -9.03; Rh 1.25 -3.84 -9.05; Rh -1.47 -3.77 -9.05; Rh -2.83 3.13 -9.03; Rh -4.17 0.81 -9.05; Rh -0.22 0.08 10.41; N -2.62 5.38 8.53; Rh 5.25 -1.49 -9.03; Rh 3.90 -3.83 -9.05; Ti -8.47 4.02 5.07; Rh 2.59 0.11 10.36; Rh 1.12 -2.20 10.44; Rh 1.22 2.33 10.41; Rh -2.83 0.01 10.36; Ti -6.79 3.55 7.61; Rh -1.45 2.45 10.41; Rh -1.57 -2.32 10.44; N 5.67 -3.19 8.66; N -6.41 1.89 8.53; N -7.20 5.21 6.25; Rh -5.54 3.15 -9.04; N -5.52 4.73 8.49; Rh 3.83 -2.15 10.44; Rh -0.21 4.75 10.36; Rh 7.96 -4.59 -6.84; Rh -4.09 2.43 10.44; Rh -4.24 -2.35 10.44; Rh -5.41 0.07 10.44; Rh 6.58 -3.79 -9.05; Rh -2.86 4.82 10.44; N -8.43 4.03 8.54; Rh -6.78 2.37 10.44; Rh -5.52 4.73 10.47; Ti -8.80 5.72 7.65; Rh -8.23 4.63 10.44"}, "run_times": ["relaxations with the learned potential PET-MAD, which propose the guest's sites, 3 runs (108 to 187 atoms): 161 to 216 s each on 16 vCPUs (AMD EPYC, Intel Xeon).", "r²SCAN relaxation, 3 runs (108 to 109 atoms): 135 to 545 s each on 8 vCPUs (AMD EPYC, Intel Xeon).", "r²SCAN single point, with a search for lower electronic states, in the DFT code, 3 runs (108 to 187 atoms): 35 to 181 s each on one H200.", "r²SCAN single point, with a search for lower electronic states, in the DFT code, 7 runs (108 to 187 atoms): 541 to 2,701 s each on 16 vCPUs (AMD EPYC, Intel Xeon).", "PBEsol stresses of the perfect crystal, for its lattice, in the DFT code (1 atoms): 6 s on 16 vCPUs (AMD EPYC).", "PBEsol single point, with a search for lower electronic states, in the DFT code (108 atoms): 255 s on 16 vCPUs (Intel Xeon).", "PBEsol single point, with a search for lower electronic states, in the DFT code, 4 runs (108 to 188 atoms): 25 to 55 s each on one H100.", "RPBE stresses of the perfect crystal, for its lattice, in the DFT code (1 atoms): 5 s on 16 vCPUs (AMD EPYC).", "RPBE single point, with a search for lower electronic states, in the DFT code, 2 runs (108 to 187 atoms): 247 to 1,413 s each on 16 vCPUs (AMD EPYC, AMD EPYC 9755).", "RPBE single point, with a search for lower electronic states, in the DFT code, 3 runs (108 to 187 atoms): 24 to 78 s each on one H200.", "r²SCAN relaxation, 2 runs (187 atoms): 14 to 25 s each on one H200.", "r²SCAN relaxation, 8 runs (187 atoms): 256 to 1,491 s each on 16 vCPUs (AMD EPYC, Intel Xeon).", "r²SCAN single point, with a search for lower electronic states, in the DFT code, in which at least one calculation stopped for want of memory: 1,477 s on 16 vCPUs (Intel Xeon).", "r²SCAN single point, with a search for lower electronic states, in the DFT code (187 atoms): 1,165 s on 32 vCPUs (AMD EPYC).", "PBEsol single point, with a search for lower electronic states, in the DFT code, 2 runs (187 atoms): 34 to 75 s each on one H200.", "r²SCAN relaxation, 3 runs (187 to 188 atoms): 20 to 30 s each on one H100.", "r²SCAN single point, with a search for lower electronic states, in the DFT code, 2 runs (187 to 188 atoms): 73 to 166 s each on one H100.", "RPBE single point, with a search for lower electronic states, in the DFT code, 2 runs (187 to 188 atoms): 35 to 55 s each on one H100."]}